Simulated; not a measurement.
{"formula": "Fe2RhPt", "space_group": "Cmmm", "property": "magnetic ground state among collinear orders", "method": {"name": "r²SCAN", "program": "dft", "known_error": "On metals of V to Ni other than oxides and halides in our tests, it told rightly whether a magnet has a net moment or is an antiferromagnet in 82 of 96, made strong magnets' net moments 14% too large on average, and gave moments to 13 of 22 that have no magnetic order. Its competing phases and elements may have used any of our builds. Put on one zero, their energies agreed within 0.13 meV per atom in nine of ten, but about one magnetic run in fifty ended in another state."}, "notes": ["The moments are spins alone, and a site's is that within a sphere whose radius is about 0.4 of its atom's shortest bond.", "The values with spin–orbit coupling rest on a further run, with no atom moved and the spins started along c. All the others leave it out.", "r²SCAN puts the magnetic metals Cr, Fe and Co too low in energy beside many of their compounds, so one that has been made can seem unstable, most of all where that element is among its competing phases.", "Plain r²SCAN's moments in the antiferromagnetic metals that we tested were about right where the measured ones are large, but 1 to 2 μB too high where those are about 2 μB or less. Plain r²SCAN also gives moments, small or large, to many metals that have no magnetic order."], "caution": "Some of these results are doubtful; see the notes after them.", "structure": {"cell": {"a": 5.584, "b": 6.949, "c": 2.791}, "sites": [["Fe", "4e", 0.25, 0.25, 0], ["Rh", "2c", 0.5, 0, 0.5], ["Pt", "2d", 0, 0, 0.5]], "relaxed_in": "r²SCAN", "starting_structure": "a calculated one from the Alexandria database"}, "values": {"magnetic_order": "antiferromagnetic", "kind_of_order_is_decided_in_this_method": true, "net_moment_μB_per_formula_unit": 0.0, "site_moments_μB": {"Fe": [3.34, -3.34]}, "with_spin_orbit": {"sizes_of_spin_moments_μB": {"Fe": 3.33}}, "without_it_on_the_same_k_points": {"sizes_of_spin_moments_μB": {"Fe": 3.34}}, "list_of_orders": [{"order": "the ground state's order (spins opposed in all of the Fe–Fe pairs at 2.83 Å and all at 3.44 Å)", "energy_meV_per_magnetic_atom": -21}, {"order": "parallel spins", "energy_meV_per_magnetic_atom": 0}, {"order": "spins opposed in half of the Fe–Fe pairs at 2.83 Å and none at 3.44 Å", "energy_meV_per_magnetic_atom": 3.3}, {"order": "spins opposed in 1/4 of the Fe–Fe pairs at 2.83 Å and none at 3.44 Å", "energy_meV_per_magnetic_atom": 43}]}, "ground_state": {"method": "r²SCAN", "program": "dft", "energy_above_hull_meV_per_atom": 33}, "notes_on_the_results": {"notes": ["By their coarse meshes of k-points, the list's energies can be several meV off.", "Spins are opposed in all of the Fe–Fe pairs at 2.79 Å and in all at 3.47 Å.", "This is the lowest state found from 12 collinear starts. The list's distances and energies, per Fe, are from rougher runs with fewer k-points, on the structure relaxed from parallel spins. With the two compared states relaxed and with the full k-points, this state lies 30 meV per Fe below parallel spins. The list leaves out further states, from +47 up."]}}